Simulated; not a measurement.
{"formula": "Fe3Ni12Al", "space_group": "P4/mmm", "property": "Bader charges", "method": {"name": "r²SCAN, with Bader's analysis of the density", "program": "our DFT code", "known_error": "In our tests on over 100 crystals, our DFT code's and VASP's mean charges of an element differed by 0.01 e in the median, and by about 0.3 e at most, in perchlorates, where our DFT code's match a calculation with all the electrons."}, "notes": ["Sites are numbered by element in the order of the structure's list, and are given only where an element's atoms differ by 0.05 e or more.", "A Bader charge is not an oxidation state: in a salt it's usually smaller, and in an alloy it also counts how the atoms share the space.", "Our own script averages the atoms' charges, and gives any maximum of the density on a bond between two like atoms of a non-metal or metalloid to those atoms.", "Electrons between the atoms, as in an electride, count as an atom's unless the density has a maximum there.", "The remaining notes are on the crystal's structure and ground state.", "r²SCAN can give a metal moments that are too large, or that the real one lacks, and can choose the wrong order."], "structure": {"cell": {"a": 3.518, "c": 14.064}, "sites": [["Fe", "1a", 0, 0, 0], ["Fe", "2g", 0, 0, 0.2502], ["Ni", "1c", 0.5, 0.5, 0], ["Ni", "1d", 0.5, 0.5, 0.5], ["Ni", "2h", 0.5, 0.5, 0.2492], ["Ni", "4i", 0, 0.5, 0.1247], ["Ni", "4i", 0, 0.5, 0.373], ["Al", "1b", 0, 0, 0.5]], "relaxed_in": "r²SCAN", "starting_structure": "a calculated one from the Alexandria database"}, "values": {"mean_charges_e": {"Fe": 0.53, "Ni": -0.3, "Al": 2.03}, "charges_of_unlike_sites_e": {"Ni1": -0.18, "Ni2": -0.72, "Ni3": -0.17, "Ni4": -0.17, "Ni5": -0.42}, "mean_basin_volumes_Å3": {"Fe": 10.1, "Ni": 11.6, "Al": 5.0}}, "ground_state": {"method": "r²SCAN", "program": "our DFT code", "energy_above_hull_meV_per_atom": 0, "magnetic_order": "ferromagnetic"}, "run_times": {"this_property": ["Our DFT code, r²SCAN single point with Bader charges (16 atoms, 1,176 k-points, spin-polarised): 61 s on 16 vCPUs (AMD EPYC)."]}}